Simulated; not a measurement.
{"formula": "Ba2InSbSe5", "space_group": "Cmc2_1", "property": "point defect", "of": {"defect": "K on Ba's site", "site": ["Ba", "4a", 0, 0.1297, 0.3788]}, "method": {"name": "DD-RSH-CAM supercell at one k-point, with the atoms held where r²SCAN+rVV10 left them after a search in PBEsol, and corrected for its size", "program": "VASP 6.6.1, with our DFT code for the band gap and the permittivities, and pydefect 0.10.1 for the correction", "known_error": "Four deep acceptors' levels were 0.4 to 1.2 eV deeper than measured."}, "notes": ["Only the nearest neighbours are listed, so longer bonds may be left out.", "A shallow level's depth isn't the hybrid's own, since the model takes its mass and permittivity from the study in r²SCAN.", "The remaining notes are on the crystal's structure and ground state.", "Without spin–orbit coupling, a narrow gap in r²SCAN+rVV10 of a compound of Sb, Te, Hg or Tl can be too wide as well as too narrow."], "caution": "Some of these results are doubtful; see the notes after them.", "values": {"host_band_gap_eV": 1.71, "stable_charges": [0, -1], "transition_levels": [{"charges": "0/-1", "above_valence_band_eV": 0.0, "below_conduction_band_eV": 1.71, "kind": "shallow acceptor"}]}, "structure": {"cell": {"a": 4.304, "b": 19.022, "c": 13.157}, "sites": [["Ba", "4a", 0, 0.1134, 0], ["Ba", "4a", 0, 0.1297, 0.3788], ["In", "4a", 0, 0.4393, 0.2418], ["Sb", "4a", 0, 0.218, 0.6658], ["Se", "4a", 0, 0.0439, 0.6306], ["Se", "4a", 0, 0.2836, 0.0252], ["Se", "4a", 0, 0.3104, 0.3213], ["Se", "4a", 0, 0.3545, 0.687], ["Se", "4a", 0, 0.4963, 0.9121]], "relaxed_in": "r²SCAN+rVV10", "starting_structure": "a measured one from the Crystallography Open Database"}, "ground_state": {"method": "r²SCAN+rVV10", "program": "our DFT code", "energy_above_hull_meV_per_atom": 0, "magnetic_order": "none"}, "notes_on_the_results": {"notes": ["By its imaginary polar vibration the perfect crystal would distort at 0 K, and these numbers are for the undistorted form.", "Charges from +1 to −1 were calculated, in a supercell of 54 atoms whose images lie 11.5 Å apart. There, at one mean-value k-point, away from Γ, VASP relaxed eleven defect structures with PBEsol, and then, with r²SCAN+rVV10, the best at each charge that the defect held. A relaxation stops, often at its first step in the second functional, once it is predicted to gain under 4 meV more in the first or 8 meV in the second, and that gain is counted. One that runs out of steps may have up to 50 meV left. The size correction (after Kumagai and Oba) uses a static permittivity taken as 15 to over 200 by axis. In our DFT code's perturbation theory with r²SCAN a polar vibration is imaginary, at 38i cm⁻¹, so the crystal has no static permittivity of its own, and that vibration is taken as real and very soft. Of two sites it is on the one that is lowest at a charge of −1, by 0.01 eV in PBEsol. Its other charges were started only there, and on another site its levels may differ.", "VASP then ran DD-RSH-CAM on three of the defect's structures and on the perfect cell, with the atoms held. Those are the states that were stable in r²SCAN or might become so, and the hybrid hasn't tested any other charge. The valence-band top is the perfect cell's highest level, moved by r²SCAN's step from its k-point to the true top, and the gap of 1.7 eV is DD-RSH-CAM's by our DFT code. These values leave out spin–orbit coupling, which narrows the ground state's gap by 0.03 eV. DD-RSH-CAM's share of exact exchange falls from 100% at short range to 13% at long range, which is the inverse of the crystal's electronic permittivity, and is half way between at 0.4 Å.", "As the Fermi level rises through the gap, the defect's charge goes from 0 to −1. (0/−1) is shallow: no deeper state of its hole was found, and a hydrogen-like model with a calculated band mass of 0.6 free-electron masses binds it by under 0.01 eV. No positive state was found to be stable in the gap (though the crossing (+1/−1) lies only 0.03 eV inside the valence band).", "Counting from the valence-band top, the study from r²SCAN+rVV10's energies, in HSE06's gap of 1.5 eV, has (0/−1) shallow, under 0.01 eV from the valence-band top by a hydrogen-like model.", "At a charge of −1, it has 8 Se at 3.25 to 3.74 Å, where Ba had 8 Se at 3.25 to 3.69 Å.", "In DD-RSH-CAM some of the charge is in a band at a charge of 0, so that state is left out.", "At a charge of +1, DD-RSH-CAM leaves a force of 0.8 eV/Å, net of any in the perfect cell, on an atom of a localised state that misses being stable by 0.06 eV, so that state might gain up to some tenths of an eV by relaxing.", "These further numbers aren't settled. A state at a charge of 0 isn't counted, since some of the charge is in a band. If it is counted, then by DD-RSH-CAM's own states, at +1, 0 and −1, (0/−1) lies 0.16 eV above the valence-band top. The energy of so spread a hole depends on the cell. At its one k-point, the perfect crystal's highest filled level lies 0.19 eV below the valence-band top, and the hole gains up to 0.20 eV by exchange with itself."]}, "run_times": {"this_property": ["Our DFT code, r²SCAN DFPT permittivity and Born charges with their ground state (18 atoms, 40 k-points, further k-points of its own for the field's response): 2.2 min on 16 vCPUs (AMD EPYC).", "Our DFT code, RPA@r²SCAN dielectric matrix at one q-point with its ground state (18 atoms, 3 k-points, 2,247 empty bands, 100 eV screening cutoff): 1.9 min on 16 vCPUs (AMD EPYC).", "Our DFT code, DD-RSH-CAM single point (18 atoms, 40 k-points): 6.2 min on 32 vCPUs (AMD EPYC).", "Our DFT code, DD-RSH-CAM's screened stand-in single point with band energies (18 atoms, 40 k-points, bands at 2 k-points): 8.8 min on 32 vCPUs (AMD EPYC).", "Our DFT code, r²SCAN single point, 2 runs (18 atoms): 50 s (20 k-points) and 2.4 min (80 k-points) on 4 vCPUs (Intel Xeon).", "Our DFT code, r²SCAN single point with band energies, 2 runs (18 atoms, 20 k-points): 12 s (bands at 21 k-points) and 18 s (bands at 49 k-points) on 16 vCPUs (AMD EPYC).", "Our DFT code, r²SCAN single point with band energies (18 atoms, 20 k-points, bands at 17 k-points): 2.0 min on 4 vCPUs (Intel Xeon).", "Our DFT code, HSE06 single point with band energies (18 atoms, 40 k-points, bands at 2 k-points): 6.8 min on 32 vCPUs (AMD EPYC).", "Our DFT code, r²SCAN single point with band energies (18 atoms, 60 k-points, bands at 4 k-points): 43 s on 4 vCPUs (AMD EPYC).", "Our DFT code, r²SCAN DFPT Γ-point phonons, permittivity and Born charges with their ground state (18 atoms, 40 k-points, further k-points of its own for the field's response): 3.2 min on 16 vCPUs (AMD EPYC).", "Our DFT code, r²SCAN DFPT Γ-point phonons with their ground state (18 atoms, 120 k-points): 3.2 min on 16 vCPUs (AMD EPYC).", "pydefect, finite-size charge corrections, 15 runs: 2 to 4 s each on 4 vCPUs, summing to 50 s.", "Its runs, timed or not, include those on the perfect crystal, and the semilocal search for the defect's structures."]}}